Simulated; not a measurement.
{"formula": "CaYGe2", "space_group": "Amm2", "property": "relaxed structure and formation energy", "method": {"name": "r²SCAN", "program": "dft", "known_error": "On alloys and other crystals with few anions or none in our tests, it missed measured formation enthalpies by 0.05 eV per atom and volumes by 1.5% on average. Its competing phases and elements may have used any of our builds. Put on one zero, their energies agreed within 0.13 meV per atom in nine of ten, but about one magnetic run in fifty ended in another state."}, "notes": ["A learned potential took the relaxation's first steps, and DFT finished it. No distortion of lower symmetry was looked for, except any that an order of spins or orbitals brings, so the crystal may be unstable against one.", "The hull is built from a list of measured and predicted phases of these elements, in the same method. Most of those were relaxed by a learned potential and then loosely by DFT, which in a few left the potential's cell as it was.", "In our tests the cohesive energies of 22 transition metals missed by 0.4 eV per atom on average, and a compound carries its elements' errors in proportion.", "The states at the Fermi level are averaged over about 0.1 eV.", "A label such as Ge1 counts that element's sites, in the structure's order.", "The formation energy is relative to fcc Ca, hcp Y (ferromagnetic in r²SCAN, unlike the real metal; the moments lower that metal by about 40 meV per Y atom) and diamond Ge.", "Our list of phases has no other structure of this formula, so none was compared."], "values": {"formation_energy_eV_per_atom": -0.822, "energy_above_hull_meV_per_atom": 45, "cohesive_energy_eV_per_atom": 4.31, "band_gap_eV": 0.0, "states_at_fermi_level_per_eV_per_atom": 0.54, "unenhanced_sommerfeld_coefficient_mJ_per_K2_per_mol_of_atoms": 1.28, "density_g_per_cm3": 4.86, "volume_Å3_per_atom": 23.44, "magnetic_order": "none", "dimensions_of_bonding": 3, "is_polar": true, "nearest_neighbours_Å": {"Ge–Ge": 2.62, "Ca–Ge": 3.0, "Y–Ge": 3.02}, "neighbours": {"Ca": "7 Ge (1 at 3.00, 4 at 3.03 and 2 at 3.25 Å) and 6 Y (2 at 3.57 and 4 at 3.82 Å)", "Y": "7 Ge (4 at 3.02, 1 at 3.08 and 2 at 3.20 Å) and 6 Ca (2 at 3.57 and 4 at 3.82 Å)", "Ge1": "2 Ge at 2.62 Å (97° apart), 3 Ca (1 at 3.00 and 2 at 3.25 Å) and 4 Y at 3.02 Å", "Ge2": "2 Ge at 2.62 Å (97° apart), 4 Ca at 3.03 Å and 3 Y (1 at 3.08 and 2 at 3.20 Å)"}, "shortest_distances_of_other_pairs_Å": {"Ca–Ca": 3.94, "Y–Y": 3.94}, "lowest_mixture_of_other_formulas": [{"formula": "CaGe", "space_group": "Cmcm", "share_of_atoms": 0.5, "formation_energy_eV_per_atom": -0.757, "structure_is_from": "the Materials Project"}, {"formula": "YGe", "space_group": "Cmcm", "share_of_atoms": 0.5, "formation_energy_eV_per_atom": -0.977, "structure_is_from": "the Materials Project"}], "energy_above_that_mixture_meV_per_atom": 45}, "structure": {"cell": {"a": 3.94, "b": 4.412, "c": 10.787}, "sites": [["Ca", "2a", 0, 0, 0], ["Y", "2b", 0.5, 0, 0.276], ["Ge", "2a", 0, 0, 0.7218], ["Ge", "2b", 0.5, 0, 0.5615]], "relaxed_in": "r²SCAN", "before_relaxation": {"source": "a calculated one from the Alexandria database", "space_group": "Amm2", "cell": {"a": 3.966, "b": 4.415, "c": 10.855}, "sites": [["Ca", "2a", 0, 0, 0], ["Y", "2b", 0.5, 0, 0.2768], ["Ge", "2a", 0, 0, 0.7223], ["Ge", "2b", 0.5, 0, 0.5608]]}}, "notes_on_the_results": {"notes": ["No lower state came from starting with parallel or opposed spins."]}, "run_times": {"relaxation_and_ground_state": ["The learned potential PET-MAD, first guess at the structure, which DFT may not use (4 atoms): 12 s on 4 vCPUs (AMD EPYC).", "r²SCAN single point, 9 runs: from 4 s (4 atoms, 336 k-points, light settings) to 18 s (4 atoms, 336 k-points, spin-polarised, light settings) on 4 vCPUs, summing to 83 s.", "r²SCAN relaxation (4 atoms, 400 k-points, 6 steps): 9 s on 4 vCPUs (AMD EPYC).", "r²SCAN relaxation (4 atoms, 2,304 k-points, 6 steps): 36 s on 16 vCPUs (Intel Xeon).", "r²SCAN single point with band energies (4 atoms, 480 k-points, bands at 369 k-points): 27 s on 4 vCPUs (Intel Xeon).", "Together these used 18 vCPU-minutes."]}}